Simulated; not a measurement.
{"formula": "BiIrSe", "space_group": "P2_13", "property": "point defect", "of": {"defect": "S on Se's site"}, "method": {"name": "r²SCAN supercell at one k-point, searched from several starting structures in PBEsol, corrected for its size, and set against HSE06's band edges", "program": "VASP 6.6.1, with our DFT code for the band edges and the permittivity, and pydefect 0.10.1 for the correction", "known_error": "This sort of defect wasn't checked systematically, but donors' levels deeper than 0.1 eV were 0.4 eV from measured ones on average, and anion vacancies' 0.6 eV; formation energies were 0.5 eV off for Schottky and Frenkel pairs, nearly all in halides, and a like calculation of neutral oxygen vacancies was 0.8 eV off."}, "notes": ["An electron that might trap itself beside it wasn't sought. Only the nearest neighbours are listed, so longer bonds may be left out.", "The remaining notes are on the crystal's structure and ground state.", "Without spin–orbit coupling, the gap in r²SCAN of a compound of Pb, Bi or Po can be far wider than the real one, as it is in PbTe and Bi₂Te₃.", "With spin–orbit coupling a gap in r²SCAN is usually too narrow, so it needn't be nearer the real one than the gap without."], "values": {"host_band_gap_eV": 1.18, "stable_charges": [0], "transition_levels": [], "formation_energy_with_fermi_level_at_valence_band_top_eV": {"0": 0.09}, "formation_energy_with_fermi_level_in_mid_gap_eV": 0.09, "growth_for_these_energies": {"favours_the_defect": "most", "chemical_potentials_from_elements_at_0_K_eV": {"S": -0.74, "Se": -0.68}, "in_equilibrium_with": ["solid BiIrS from the Materials Project"]}}, "structure": {"cell": {"a": 6.345}, "sites": [["Bi", "4a", 0.3703, 0.3703, 0.3703], ["Ir", "4a", 0.0132, 0.0132, 0.0132], ["Se", "4a", 0.6208, 0.6208, 0.6208]], "relaxed_in": "r²SCAN", "starting_structure": "a calculated one from the Materials Project"}, "ground_state": {"method": "r²SCAN", "program": "our DFT code", "energy_above_hull_meV_per_atom": 0, "magnetic_order": "none"}, "notes_on_the_results": {"notes": ["Charges from +2 to −2 were calculated, in a supercell of 48 atoms whose images lie 11.0 Å apart. There, at one mean-value k-point, away from Γ, VASP relaxed 13 defect structures with PBEsol, and then, with r²SCAN, the best at each charge that the defect held. A relaxation stops, often at its first step in the second functional, once it is predicted to gain under 4 meV more in the first or 8 meV in the second, and that gain is counted. One that runs out of steps may have up to 50 meV left. The size correction (after Kumagai and Oba) uses a static permittivity of 27.", "Aligned by the mean electrostatic potential, HSE06's valence-band top lies 0.25 eV below r²SCAN's, and its conduction-band bottom 0.14 eV above r²SCAN's, whose gap is 0.78 eV with the supercell's settings. These values leave out spin–orbit coupling, which narrows the ground state's gap by 0.16 eV. Unless it is said below, a deep level stays put while those edges move, so its depth changes by that edge's shift.", "The defect is neutral at every Fermi level, with no level in the gap.", "At a charge of 0, it has 3 Ir at 2.48 to 2.52 Å and 1 Bi at 2.69 Å, where Se had 3 Ir at 2.57 Å and 1 Bi at 2.75 Å."]}, "run_times": {"this_property": ["Our DFT code, HSE06 single point with band energies (12 atoms, 54 k-points, bands at 4 k-points): 85 s on 16 vCPUs (AMD EPYC).", "Our DFT code, HSE06 single point (12 atoms, 54 k-points): 32 s on 16 vCPUs (AMD EPYC).", "Our DFT code, r²SCAN single point with band energies (12 atoms, 5×5×5 k-mesh, bands at 4 k-points): 17 s on 4 vCPUs (AMD EPYC).", "Our DFT code, r²SCAN DFPT Γ-point phonons, permittivity and Born charges with their ground state (12 atoms, 5×5×5 k-mesh, further k-points of its own for the field's response): 78 s on 16 vCPUs (AMD EPYC).", "pydefect, finite-size charge corrections, 12 runs: 3 to 4 s each on 4 vCPUs (Intel Xeon), summing to 40 s.", "Its runs, timed or not, include those on the perfect crystal, and any on an element, but not those behind its hull of competing phases."]}}